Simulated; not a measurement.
{"material": "amorphous Al₄₉Si₃₂P₁₉ oxide", "nominal_atomic_percent": {"Al": 17.19, "O": 64.91, "P": 6.67, "Si": 11.23}, "how_its_cells_were_made": "The learned potential PET-MAD-S 1.6 cooled 6 melts of about 101 atoms (starting temperature 3800 to 4300 K) at 84 to 95 K/ps, with its pressure corrected to DFT's, to 45% of their starting temperature, and then to 300 K in a few ps. VASP, in r²SCAN+rVV10 without spin, then relaxed each glass's atoms and volume at 0 K. Springs kept the hot anions from pairing. So fast a quench leaves more disorder than a real glass has, and the composition may really crystallise or unmix.", "cell": "Number 6 of 6. One cell's values scatter about the glass's.", "atoms_in_the_cell": {"Al": 18, "O": 66, "P": 6, "Si": 12}, "structure": {"method": "A learned potential's quench, last relaxed in r²SCAN+rVV10 by our DFT code.", "cubic_cell_side_angstrom": 11.064, "positions_angstrom": {"Al": [[8.25, 9.73, 4.65], [2.14, 6.6, 5.19], [0.94, 8.65, 3.45], [4.78, 2.58, 10.09], [0.53, 4.25, 1.41], [5.0, 10.66, 9.61], [8.59, 2.69, 8.32], [1.42, 4.67, 7.53], [5.88, 8.27, 8.9], [4.66, 7.83, 0.4], [10.85, 9.08, 8.51], [8.65, 0.27, 6.94], [7.44, 1.17, 10.68], [10.0, 8.85, 0.94], [8.89, 5.83, 0.97], [1.89, 4.11, 4.34], [9.9, 3.42, 3.23], [5.67, 10.39, 6.51]], "O": [[8.18, 2.51, 9.94], [7.36, 10.32, 6.07], [9.57, 5.85, 10.35], [4.94, 7.2, 3.66], [5.66, 1.03, 10.38], [0.58, 4.48, 10.65], [2.78, 1.1, 2.23], [5.57, 3.89, 10.97], [3.29, 2.32, 10.9], [9.13, 3.82, 4.71], [7.34, 5.51, 5.71], [0.18, 5.57, 8.46], [5.04, 0.9, 6.5], [5.68, 9.9, 8.16], [7.59, 8.14, 9.13], [0.96, 2.56, 1.12], [3.0, 7.25, 6.48], [0.77, 0.34, 6.59], [9.36, 8.48, 5.01], [0.99, 3.0, 7.33], [7.76, 10.59, 10.16], [3.15, 0.06, 4.48], [0.64, 8.41, 1.68], [0.76, 7.0, 10.45], [1.09, 1.12, 9.05], [1.51, 5.04, 5.79], [5.15, 2.77, 8.4], [9.92, 8.94, 10.16], [5.56, 4.65, 3.98], [0.36, 10.06, 4.12], [2.67, 8.68, 3.99], [11.02, 8.12, 7.11], [3.03, 2.8, 4.28], [9.29, 10.0, 8.08], [2.98, 5.6, 3.86], [7.17, 5.37, 1.13], [4.97, 7.06, 8.2], [5.91, 8.2, 1.62], [4.51, 9.39, 5.62], [4.77, 9.67, 3.19], [1.8, 0.16, 0.09], [9.86, 1.52, 7.77], [1.35, 5.83, 1.68], [9.76, 4.48, 1.76], [1.26, 9.71, 9.19], [9.76, 10.54, 1.46], [6.95, 8.61, 3.94], [8.13, 10.79, 3.27], [5.03, 9.05, 10.32], [9.86, 6.03, 5.97], [6.21, 3.17, 5.98], [9.13, 7.48, 1.45], [9.57, 0.21, 5.42], [5.39, 6.4, 10.74], [7.79, 1.12, 1.3], [3.0, 7.75, 0.81], [2.93, 5.23, 8.2], [7.41, 1.52, 7.51], [0.61, 7.36, 4.63], [0.56, 3.91, 3.28], [8.8, 4.09, 7.37], [4.72, 5.33, 6.29], [3.34, 11.06, 9.17], [4.67, 5.36, 1.72], [0.89, 1.41, 4.29], [9.67, 1.68, 2.8]], "P": [[5.76, 8.39, 3.1], [5.77, 5.22, 0.57], [11.03, 5.67, 9.95], [1.9, 11.01, 9.63], [3.72, 9.73, 4.38], [8.86, 0.52, 2.2]], "Si": [[8.48, 9.42, 9.43], [5.97, 4.68, 5.56], [0.09, 0.23, 5.08], [4.52, 5.64, 3.31], [10.38, 7.52, 5.76], [3.9, 6.23, 7.38], [1.51, 7.17, 0.87], [2.44, 1.41, 3.78], [8.81, 4.81, 5.94], [0.43, 1.57, 7.62], [2.2, 1.66, 0.81], [5.86, 2.11, 7.13]]}}, "density": {"method": "The volume that VASP's r²SCAN+rVV10 gave after the learned potential's quench.", "known_error": "It was 4% from the measured density (root mean square) in 45 oxide glasses and dense films.", "g_per_cm3": 2.53}, "thermal_conductivity": {"method": "Calculated by the harmonic theory of Allen and Feldman, in r²SCAN+rVV10 without spin, by our plane-wave PAW DFT code. That relaxed the cell's atoms again at its volume, to 0.003 eV/Å, and found its force constants by perturbation theory, at 500 eV and Γ. They were interpolated to 4×4×4 wavevectors, with the long-ranged forces of the Born charges. A mode's diffusivity sums its couplings to the others by the heat flux, and we gave that sum's delta function a Gaussian's standard deviation of 1.5 meV, which is four spacings of the lower half of the modes. The modes have Bose–Einstein statistics, and the structure is frozen at every temperature. Anharmonicity, the long free paths of sound waves, any electrons' heat and a film's interfaces are left out.", "known_error": "It usually reads low, and it failed its check on films. For about 55 bulk oxide glasses at room temperature, it gave a median 0.8 of the measured value, and 0.65 to 1.1 for eight in ten. About a quarter of those were measured as diffusivities, which we multiplied by our own heat capacities. For 19 oxide and nitride films the median was 0.8 too, but that range was 0.5 to 1.6, and it predicted the changes between one laboratory's films no better than assuming none. In–Zn and In–Ga–Zn oxides read 0.45 to 0.75, and no oxide of Hf or Zr could be checked. Other temperatures are nearly unchecked, and the cold values can be much lower still, as Si₃N₄'s was at 100 K.", "at_300_k_w_per_m_k": 0.987, "along_x_y_and_z_at_300_k_w_per_m_k": [0.998, 1.0, 0.959], "by_temperature_w_per_m_k": {"100 K": 0.471, "150 K": 0.669, "200 K": 0.81, "250 K": 0.911, "300 K": 0.987, "400 K": 1.09, "500 K": 1.15, "600 K": 1.19}}, "dielectric_response": {"method": "Perturbation theory in r²SCAN+rVV10 by our DFT code, on a shifted 2×2×2 mesh, with the ions' part from the harmonic modes at Γ. One soft mode can dominate that part in a cell.", "known_error": "These weren't themselves checked against measurements. In 356 oxide cells both constants were a median 2% above those of a method in VASP, whose static constant erred by about 25% against measured oxides. That one was 1.6 to 1.8 times too high for five of nine films with much La or Zr, and only 0.4 to 0.6 of the four highest measured constants, those of Nb₂O₅, SrTa₂O₆, LaLuO₃ and a bismuth borate.", "electronic_dielectric_constant": 2.36, "static_dielectric_constant": 5.07, "mean_born_charges_e": {"Al": 2.74, "O": -1.65, "P": 3.56, "Si": 3.17}}, "run_times": ["r²SCAN+rVV10 relaxation, perturbation theory with a field and Allen–Feldman sums in our DFT code (102 atoms): 438 s on 16 vCPUs (AMD EPYC)."]}